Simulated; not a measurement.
{"formula": "Ta2V4Co3C3", "space_group": "C2/c", "property": "plasma frequency and Fermi velocity", "method": {"name": "r²SCAN", "program": "The DFT code and BoltzTraP2 26.3.1", "known_error": "In our tests on 28 metals, its plasma frequencies missed the measured ones by 13% in the median and were mostly too high, most of all in the magnets Fe and FeSn, at 1.7 and 2.6 times the measured."}, "notes": ["BoltzTraP2 interpolated the bands from 4942 irreducible k-points. The sums over the Fermi surface are at 300 K, without spin–orbit coupling. The plasma frequency is Drude's, unscreened. All electrons are taken to have one mean free path λ, which isn't calculated. Correlations that make electrons heavier are left out.", "These are the figures of the magnetic order that is given, and can change much with that order.", "The remaining notes are on the crystal's structure and ground state.", "r²SCAN puts the magnetic metals Cr, Fe and Co too low in energy beside many of their compounds, so one that has been made can seem unstable, most of all where that element is among its competing phases.", "r²SCAN can give a metal moments that are too large, or that the real one lacks, and can choose the wrong order."], "values": {"plasma_frequency_eV": 2.36, "rms_fermi_velocity_1e5_m_per_s": 2.13, "resistivity_times_mean_free_path_1e-16_ohm_m2": 20.3, "lowest_plasma_frequency_eV": 2.04, "highest_plasma_frequency_eV": 2.69, "resistivity_times_mean_free_path_along_best_axis_1e-16_ohm_m2": 16.5, "resistivity_times_mean_free_path_along_worst_axis_1e-16_ohm_m2": 25.9, "spin_polarisation_of_current_percent": 3}, "structure": {"cell": {"a": 8.816, "b": 5.007, "c": 12.735, "beta": 103.53}, "sites": [["Ta", "8f", 0.0427, 0.0823, 0.8811], ["V", "8f", 0.1108, 0.4107, 0.0856], ["V", "8f", 0.2233, 0.4179, 0.4143], ["Co", "4e", 0, 0.4235, 0.25], ["Co", "8f", 0.2475, 0.1599, 0.2505], ["C", "4c", 0.25, 0.25, 0], ["C", "8f", 0.0827, 0.2472, 0.5004]], "relaxed_in": "r²SCAN", "starting_structure": "a calculated one from the Open Quantum Materials Database"}, "ground_state": {"method": "r²SCAN", "program": "dft", "energy_above_hull_meV_per_atom": 54, "magnetic_order": "ferrimagnetic"}, "notes_on_the_results": {"notes": ["The plasma frequency is 2.69 eV at 6° from a, 2.31 along b and 2.04 at 6° from the normal to the ab plane, with a root mean square of 2.36.", "The resistivity times λ is 16.5 × 10⁻¹⁶ Ω m² at 5° from a, 20.7 along b and 25.9 at 5° from the normal to the ab plane, with a harmonic mean of 20.3.", "The mean plasma frequency is 1.69 eV for the majority spin and 1.65 eV for the minority spin, which add in squares. In these sums the two spins have 0.25 and 0.28 states per eV and atom, with root-mean-square velocities of 2.23 and 2.04 × 10⁵ m/s. With one relaxation time, the current's spin polarisation is 3%, in favour of the majority spin."]}, "run_times": {"this_property": ["r²SCAN single point with band energies, 28 runs (24 atoms, 363 k-points, spin-polarised): from 38 s (bands at 82 k-points) to 4.7 min (bands at 320 k-points) on 16 vCPUs, summing to 78 min.", "BoltzTraP2, band interpolation and Boltzmann transport, 4 runs (24 atoms): from 5 s (22 bands, 82 irreducible k-points) to 19 s (24 bands, 1,587 irreducible k-points) on 4 vCPUs (AMD EPYC), summing to 43 s.", "BoltzTraP2, band interpolation and Boltzmann transport (24 atoms, 24 bands, 4,942 irreducible k-points): 1.8 min on 32 vCPUs (AMD EPYC).", "Together these used 22 vCPU-hours."]}}